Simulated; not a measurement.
{"formula": "MnHfSnO6", "space_group": "P4_2nm", "property": "band gap and magnetic moments under pressure", "method": {"name": "r²SCAN+U (U = 1.7 eV on Mn), from cells of slightly less and more volume with the shape and atoms relaxed, at 0 K", "program": "dft", "known_error": "In our tests of r²SCAN on nine mostly stiff crystals without moments, the gap's dE/d ln V was on average 1.0 eV from the measured one and its dE/dP 7 meV per GPa, though a soft crystal's error per GPa can be many times that, and those tests say nothing of a magnet's slopes."}, "notes": ["The slopes leave out spin–orbit coupling, which can change them.", "The remaining notes are on the crystal's structure and ground state.", "In our tests on oxides, the gap in r²SCAN with a U missed measured ones by 0.5 eV on average, and was about as often too wide as too narrow.", "r²SCAN+U can choose the wrong magnetic order, or give one to a crystal that really has none."], "structure": {"cell": {"a": 4.677, "c": 9.297}, "sites": [["Mn", "2a", 0, 0, 0], ["Hf", "2a", 0, 0, 0.3328], ["Sn", "2a", 0, 0, 0.6656], ["O", "4c", 0.1894, 0.1894, 0.1562], ["O", "4c", 0.1868, 0.1868, 0.8428], ["O", "4c", 0.2096, 0.2096, 0.4996]], "relaxed_in": "r²SCAN+U (U = 1.7 eV on Mn)", "starting_structure": "a calculated one from the Alexandria database"}, "values": {"gap_slope_with_pressure_meV_per_GPa": 34.5, "gap_slope_with_log_volume_eV": -7.53, "least_direct_gap_slope_with_log_volume_eV": -7.53, "log_moment_slope_with_log_volume": 0.6, "hydrostatic_bulk_modulus_GPa": 219}, "ground_state": {"method": "r²SCAN+U", "program": "dft", "energy_above_hull_meV_per_atom": 72, "band_gap_eV": 1.62, "band_gap_with_spin_orbit_eV": 1.62, "magnetic_order": "antiferromagnetic"}, "notes_on_the_results": {"notes": ["With 2% less and more volume (steps of 0.02 in ln V), and the shape and atoms relaxed, in the same magnetic order, the pressure changes by +4.59 and −4.16 GPa, which is a bulk modulus of 219 GPa. Each 1% of volume changes a by 0.39% and c by 0.23%.", "The r²SCAN+U gap changes by +151 meV when squeezed and by −150 meV when stretched, so dE/d ln V is −7.53 eV and dE/dP is 34.5 meV per GPa.", "The gap stays direct, so the least direct gap has nearly the same slope.", "The integral of the spin density's size, which is 0.38 μB per atom, changes by −1.13% when squeezed and by +1.27% when stretched, so d ln m/d ln V is 0.60."]}, "run_times": {"this_property": ["r²SCAN+U relaxation in a fixed cell, 5 runs (36 atoms, 100 k-points, spin-polarised): from 41 s (3 steps) to 70 s (4 steps) on 16 vCPUs (AMD EPYC), summing to 4.3 min.", "r²SCAN+U single point with band energies, 3 runs (36 atoms, 100 k-points, bands at 31 k-points, spin-polarised): 41 to 47 s each on 16 vCPUs (AMD EPYC), summing to 2.1 min.", "Together these used 1.7 vCPU-hours."]}}